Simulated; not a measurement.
{"formula": "V12Cr", "space_group": "R-3m", "property": "relaxed structure and formation energy", "method": {"name": "r²SCAN", "program": "dft", "known_error": "On magnetic metals in our tests, it missed measured formation enthalpies by 0.08 eV per atom and volumes by 2% on average. Its competing phases and elements may have used any of our builds. Put on one zero, their energies agreed within 0.13 meV per atom in nine of ten, but about one magnetic run in fifty ended in another state."}, "notes": ["A learned potential took the relaxation's first steps, and DFT finished it. No distortion of lower symmetry was looked for, except any that an order of spins or orbitals brings, so the crystal may be unstable against one.", "The hull is built from a list of measured and predicted phases of these elements, in the same method. Most of those were relaxed by a learned potential and then loosely by DFT, which in a few left the potential's cell as it was.", "In our tests the cohesive energies of 22 transition metals missed by 0.4 eV per atom on average, and a compound carries its elements' errors in proportion.", "The states at the Fermi level are averaged over about 0.1 eV.", "A label such as V1 counts that element's sites, in the structure's order.", "The formation energy is relative to bcc V and antiferromagnetic bcc Cr.", "r²SCAN puts the magnetic metals Cr, Fe and Co too low in energy beside many of their compounds, so one that has been made can seem unstable, most of all where that element is among its competing phases. In our tests, the formation energies of CoSb, Co₂P, Zr₂Co, HfCo₂, FeGe, FeSi and Cr₃Si lay about 0.1 to 0.2 eV per atom above measured ones, but those of Pt's alloys with Cr or Fe (CrPt₃, FePt, FePt₃ and Fe₃Pt) lay about as far below.", "r²SCAN can give a metal moments that are too large, or that the real one lacks, and can choose the wrong order."], "values": {"formation_energy_eV_per_atom": 0.09, "energy_above_hull_meV_per_atom": 90, "cohesive_energy_eV_per_atom": 4.49, "band_gap_eV": 0.0, "states_at_fermi_level_per_eV_per_atom": 0.69, "unenhanced_sommerfeld_coefficient_mJ_per_K2_per_mol_of_atoms": 1.62, "density_g_per_cm3": 6.2, "volume_Å3_per_atom": 13.66, "magnetic_order": "ferrimagnetic", "kind_of_order_is_decided_in_this_method": true, "net_moment_μB_per_formula_unit": 0.26, "dimensions_of_bonding": 3, "is_polar": false, "nearest_neighbours_Å": {"V–V": 2.27, "V–Cr": 2.39}, "neighbours": {"V1": "15 V at 2.74 to 3.05 Å", "V2": "13 V at 2.68 to 2.97 Å and 3 Cr at 2.86 Å", "V3": "14 V (1 at 2.27 and 13 at 2.68 to 3.05 Å)", "V4": "1 Cr at 2.39 Å and 11 V at 2.42 to 2.84 Å [icosahedron]", "Cr": "12 V (6 at 2.39 and 6 at 2.86 Å) [icosahedron]"}, "lowest_mixture_of_other_formulas": [{"formula": "V", "share_of_atoms": 0.923}, {"formula": "Cr", "share_of_atoms": 0.077}], "energy_above_that_mixture_meV_per_atom": 90}, "structure": {"cell": {"a": 4.888, "c": 25.739}, "sites": [["V", "6c", 0, 0, 0.1673], ["V", "6c", 0, 0, 0.3516], ["V", "6c", 0, 0, 0.4558], ["V", "18h", 0.1652, 0.8348, 0.7411], ["Cr", "3a", 0, 0, 0]], "relaxed_in": "r²SCAN", "before_relaxation": {"source": "a calculated one from the Open Quantum Materials Database", "space_group": "R-3m", "cell": {"a": 4.893, "c": 25.238}, "sites": [["V", "6c", 0, 0, 0.168], ["V", "6c", 0, 0, 0.3524], ["V", "6c", 0, 0, 0.458], ["V", "18h", 0.1653, 0.8347, 0.7422], ["Cr", "3a", 0, 0, 0]]}}, "notes_on_the_results": {"notes": ["Another structure of this formula, one from our own calculations in space group I4/m, lies 83 meV per atom below the crystal. That structure has a formation energy of 0.007 eV per atom and 13.2 Å³ per atom, and is listed with 13 atoms in its primitive cell. On its own mesh of k-points, that structure's gap is zero in r²SCAN."]}, "run_times": {"relaxation_and_ground_state": ["The learned potential PET-OMat, first guess at the structure, which DFT may not use (13 atoms): 8 s on 4 vCPUs (AMD EPYC).", "r²SCAN single point, 3 runs (13 atoms, spin-polarised): from 98 s (50 k-points) to 6.3 min (256 k-points, light settings) on 4 vCPUs (Intel Xeon), summing to 12 min.", "r²SCAN single point (13 atoms, 256 k-points, spin-polarised, light settings): 66 s on 16 vCPUs (AMD EPYC).", "r²SCAN relaxation, 4 runs (13 atoms): from 9 s (256 k-points, 7 steps) to 22 s (256 k-points, spin-polarised, 7 steps) on 16 vCPUs, summing to 55 s.", "r²SCAN single point, 20 runs (13 atoms): from 16 s (256 k-points, light settings) to 1.7 min (256 k-points, spin-polarised, light settings) on 4 vCPUs (Intel Xeon), summing to 16 min.", "r²SCAN single point, 6 runs (spin-polarised): from 8 s (13 atoms, 500 k-points) to 70 s (26 atoms, 128 k-points, light settings) on 16 vCPUs (AMD EPYC), summing to 2.2 min.", "r²SCAN single point, with its SCF unconverged (13 atoms, 256 k-points, spin-polarised, light settings): 5.2 min on 4 vCPUs (Intel Xeon).", "r²SCAN single point with band energies (13 atoms, 500 k-points, bands at 150 k-points, spin-polarised): 34 s on 16 vCPUs (Intel Xeon).", "Together these used 3.5 vCPU-hours."]}}